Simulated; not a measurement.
{"formula": "Sn2SeS", "space_group": "Pmn2_1", "property": "spin–orbit splittings at the band edges", "method": {"name": "r²SCAN with spin–orbit coupling", "program": "dft", "known_error": "In our tests on 11 semiconductors with no atom heavier than tellurium, r²SCAN's split-off energies were typically 5% under the measured ones (in Carrier and Wei, arXiv:cond-mat/0403409), while its gaps are usually too narrow, and its spin splittings have had only one test against measurement (Sakano et al., arXiv:1205.3005)."}, "notes": ["The bands, and so the gap, were made self-consistent with spin–orbit coupling, with no atom moved.", "Coordinates of k are in the reciprocal axes of the conventional cell."], "caution": "The crystal's structure or ground state is in some doubt; see the notes after the results.", "structure": {"cell": {"a": 4.038, "b": 11.342, "c": 4.524}, "sites": [["Sn", "2a", 0, 0.1278, 0], ["Sn", "2a", 0, 0.6364, 0.2549], ["Se", "2a", 0, 0.3952, 0.349], ["S", "2a", 0, 0.9019, 0.8756]], "relaxed_in": "r²SCAN+rVV10", "starting_structure": "a calculated one from the Open Quantum Materials Database"}, "values": {"r²SCAN_gap_without_the_coupling_eV": 0.88, "r²SCAN_gap_with_the_coupling_eV": 0.85, "valence_top_at": "near k = (0, 0.46, 0.43)", "conduction_bottom_at": "near k = (0.33, 0, 0)", "valence_spin_splitting_meV": 2, "conduction_spin_splitting_meV": 7}, "ground_state": {"method": "r²SCAN+rVV10", "program": "dft", "energy_above_hull_meV_per_atom": 5, "magnetic_order": "none"}, "notes_on_the_results": {"notes": ["Without the coupling, neither edge is a threefold level that lies clear of the other bands, so no split-off energy is given.", "Spins at the valence edge: the band's two branches lie 1.8 meV apart. The edge lies 0.097 Å⁻¹ from the zone-boundary point k = (0, 0.5, 0.5), where time reversal makes them meet, and 102 meV higher than the band there. That is more than the splitting, so the edge has been moved by something else, and no linear coefficient describes it.", "Spins at the conduction edge: the band's two branches lie 7.1 meV apart. The edge is a valley away from the k-points at which time reversal makes them meet, so it has no linear coefficient. Of such points the band comes nearest to the edge at Γ, 219 meV higher, near which its branches part by 2αk, with α of 0.14 eV Å along [0 1 0] and next to nothing across it.", "The remaining notes are on the crystal's structure and ground state.", "At its size, the gap in r²SCAN+rVV10 is typically 20 to 40% too narrow, by our tests, and can be under half the real one."]}, "run_times": {"this_property": ["r²SCAN single point, 2 runs (8 atoms): 11 s (50 k-points) and 19 s (192 k-points) on 4 vCPUs (AMD EPYC).", "r²SCAN single point with band energies, 4 runs (8 atoms, 50 k-points): from 8 s (bands at 41 k-points) to 15 s (bands at 30 k-points) on 4 vCPUs (AMD EPYC), summing to 50 s.", "r²SCAN+SOC single point with band energies (8 atoms, 50 k-points, with a search for the band edges over many further k-points): 34 s on 16 vCPUs (AMD EPYC).", "Together these used 14 vCPU-minutes."]}}